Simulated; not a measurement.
{"formula": "GdSeI", "space_group": "Pmmn", "property": "magnetic ground state among collinear orders", "method": {"name": "r²SCAN+rVV10", "program": "dft", "known_error": "On compounds whose moments are Gd's in our tests, it told rightly whether a magnet has a net moment or is an antiferromagnet in 74 of 88, and gave a net moment to 14 of the 68 antiferromagnets. Its competing phases and elements may have used any of our builds. Put on one zero, their energies agreed within 0.13 meV per atom in nine of ten, but about one magnetic run in fifty ended in another state."}, "notes": ["The moments are spins alone, and a site's is that within a sphere whose radius is about 0.4 of its atom's shortest bond.", "The values with spin–orbit coupling rest on a further run, with no atom moved and the spins started along c. All the others leave it out.", "The gap in r²SCAN+rVV10 is typically 20 to 30% too narrow, by our tests.", "With spin–orbit coupling a gap in r²SCAN+rVV10 is usually too narrow, so it needn't be nearer the real one than the gap without."], "caution": "Some of these results are doubtful; see the notes after them.", "values": {"magnetic_order": "antiferromagnetic", "kind_of_order_is_decided_in_this_method": true, "net_moment_μB_per_formula_unit": 0.0, "site_moments_μB": {"Gd": [6.99, -6.99]}, "with_spin_orbit": {"sizes_of_spin_moments_μB": {"Gd": 6.96}}, "without_it_on_the_same_k_points": {"sizes_of_spin_moments_μB": {"Gd": 6.99}}, "list_of_orders": [{"order": "the ground state's order (spins opposed in half of the Gd–Gd pairs at 4.23 Å, all at 4.28 Å, all at 5.68 Å and half at 7.47 Å)", "energy_meV_per_magnetic_atom": -3.7}, {"order": "spins opposed in half of the Gd–Gd pairs at 4.23 Å, none at 4.28 Å, all at 5.68 Å and half at 7.47 Å", "energy_meV_per_magnetic_atom": -3.0}, {"order": "spins opposed in all of the Gd–Gd pairs at 4.23 Å, none at 4.28 Å, none at 5.68 Å and all at 7.47 Å", "energy_meV_per_magnetic_atom": -2.1}, {"order": "spins opposed in all of the Gd–Gd pairs at 4.23 Å, none at 4.28 Å, none at 5.68 Å and none at 7.47 Å", "energy_meV_per_magnetic_atom": -2.1}, {"order": "parallel spins", "energy_meV_per_magnetic_atom": 0}]}, "structure": {"origin_choice": 2, "cell": {"a": 4.282, "b": 5.677, "c": 8.869}, "sites": [["Gd", "2a", 0.25, 0.25, 0.1294], ["Se", "2b", 0.25, 0.75, 0.0891], ["I", "2b", 0.25, 0.75, 0.6245]], "relaxed_in": "r²SCAN+rVV10", "starting_structure": "a calculated one, made by putting other elements into a structure from the Materials Project or the Crystallography Open Database and relaxing it with the learned potential PET-OMat"}, "ground_state": {"method": "r²SCAN+rVV10", "program": "dft", "energy_above_hull_meV_per_atom": 7}, "notes_on_the_results": {"notes": ["By their coarse meshes of k-points, the list's energies can be several meV off.", "Spins are opposed in half of the Gd–Gd pairs at 4.23 Å and in all at 4.28 Å. The spins form alternating (110) layers, 3.4 Å apart. The pairs that Se bridges at over 140° are Gd–Se–Gd at 5.68 Å (166°), all opposed.", "This is the lowest state found from 12 collinear starts. The list's distances and energies, per Gd, are from rougher runs with fewer k-points, on the structure relaxed from parallel spins. With the full k-points, and relaxed only where that promised a gain, this state lies 3.6 meV per Gd below parallel spins. Relaxing this order promised next to no gain, so its structure is the one to which the parallel start relaxed. The list leaves out further states, from −1.8 up."]}}